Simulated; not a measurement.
{"molecule": "LaH3", "what": "The cross section and rate for the ionisation of lanthanum trihydride by electrons, with its polarisability, in the gas", "formula": "H3La", "about": "Each species is calculated as one molecule in vacuum, in its lowest form found. Molecules are chosen to fill series, and some have never been made.", "series": ["The ions of MH3, in the gas", "The ions of LaH2X, in the gas", "The ions of LaX3, in the gas", "The ions of LaCp₃₋ₙHₙ, in the gas", "The ions of LaHₙ, in the gas", "The ions of LaH₃₋ₙEtₙ, in the gas", "The ions of LaH₃₋ₙ(vinyl)ₙ, in the gas", "The ions of LaH₃₋ₙClₙ, in the gas", "The ions of LaH₃₋ₙ(NH2)ₙ, in the gas", "The ions of LaH₃₋ₙ(NHMe)ₙ, in the gas", "The ions of LaH₃₋ₙ(NMe2)ₙ, in the gas", "The ions of LaH₃₋ₙ(OH)ₙ, in the gas", "The ions of LaH₃₋ₙ(OMe)ₙ, in the gas", "The ions of LaH₃₋ₙ(OEt)ₙ, in the gas"], "method": {"structure": "The lowest form found of the neutral, a singlet, from starts that the learned potential OrbMol-v2 proposed. It was relaxed in ωB97X-D3(BJ), in PySCF.", "cross_section": "The binary-encounter-Bethe (BEB) model of Kim and Rudd (Phys. Rev. A 50, 3954), a formula with no fitted constant, on the binding and kinetic energies of Hartree–Fock orbitals from PySCF 2.15.1. Those are in def2-TZVP. The level with the largest share (100%) of the orbital that ωB97X-D3(BJ)'s ion lacks is moved to ωB97M-V's vertical ionisation energy, as is any that lies above that, and the others keep Hartree–Fock's energies, which are often too deep. The rates depend strongly on those levels, so they're rougher than the peak. It's the total over all the ions that a collision gives, but leaves out excitation followed by autoionisation. Orbitals of like energies are listed together. Atoms beyond Ne have that basis uncontracted, and SBKJC core potentials, after Huo and Kim (Chem. Phys. Lett. 319, 576). Ionisation from those cores is left out.", "on_G₀W₀'s_levels": "The same sum, on ωB97X-D3(BJ)'s orbitals in that basis, with their binding energies from PySCF's G₀W₀ (density-fitted, by analytic continuation), and with no level moved. Each estimates a band of the photoelectron spectrum, without spin–orbit coupling, though beyond about 20 eV a real band often breaks up into satellites. Levels that DFT puts deeper than 40 eV only keep DFT's energies, and are marked so. A level's make-up is Löwdin's, in the free atoms' orbitals.", "dipole_and_polarisability": "ωB97M-V without its VV10 term, in PySCF, with all electrons in x2c-TZVPPall and diffuse functions. The polarisability is the electronic part alone, from the dipole in small static fields."}, "checks_against_measurements": ["On 1 measured peak cross section of a transition metal's compound, BEB on Hartree–Fock's levels is off by 0.30 Å² (2.0%), but that is too few to judge. BEB on G₀W₀'s levels is off by 9.7%.", "The rates, and the cross sections away from the peak, aren't checked.", "On 23 measured first photoelectron bands of transition metals' compounds (mostly closed shells), G₀W₀ is off by a mean of 0.25 eV (2.6%) and at most 0.7 eV, which passes the limit of 5% that was set beforehand. Their deeper levels aren't checked.", "On 16 measured polarisabilities (of hydrides, halides, three metallocenes and OsO4), ωB97M-V is off by a mean of 0.31 Å³ (3.6%), which passes the limit of 6% that was set beforehand, as do its trends. It had no case like this one, so this counts as unchecked."], "vertical_ionisation_energy_eV": {"ωB97M-V": 9.11, "PBE0-D3(BJ)": 8.78, "r²SCAN-D4": 8.6, "B2GP-PLYP-D3(BJ)": 8.99, "CCSD(T)": 9.01}, "Hartree–Fock_orbitals_[binding_eV,kinetic_eV,electrons]": [[9.5, 14.7, 4, "moved to the ionisation energy"], [10.0, 12.0, 2], [28.2, 23.9, 6], [49.0, 17.1, 2]], "BEB_cross_section_Å²": {"10 eV": 0.445, "12 eV": 1.86, "15 eV": 3.66, "20 eV": 5.61, "30 eV": 7.36, "50 eV": 8.27, "70 eV": 8.07, "100 eV": 7.35, "200 eV": 5.35, "500 eV": 2.95, "1000 eV": 1.74}, "its_peak": {"eV": 52, "Å²": 8.28}, "BEB_rate_coefficient_for_Maxwellian_electrons_m³_per_s": {"kT = 2 eV": {"value": 7.8e-16, "with_the_methods'_highest_and_lowest_ionisation_energies": [7.8e-16, 1e-15]}, "kT = 3 eV": {"value": 4.8e-15, "with_the_methods'_highest_and_lowest_ionisation_energies": [4.8e-15, 5.9e-15]}, "kT = 5 eV": {"value": 2.3e-14, "with_the_methods'_highest_and_lowest_ionisation_energies": [2.3e-14, 2.7e-14]}, "kT = 10 eV": {"value": 8.5e-14, "with_the_methods'_highest_and_lowest_ionisation_energies": [8.5e-14, 9.5e-14]}}, "on_G₀W₀'s_levels": {"G₀W₀_levels_[binding_eV,kinetic_eV,electrons,make-up]": [[9.0, 15.1, 4, "66% H 1s, 28% La 5d"], [9.5, 12.1, 2, "62% H 1s, 27% La 6s"], [26.2, 24.0, 6, "98% La 5p"], [44.3, 17.4, 2, "98% La 5s", "DFT's"]], "BEB_cross_section_Å²": {"10 eV": 0.593, "12 eV": 2.08, "15 eV": 3.91, "20 eV": 5.9, "30 eV": 7.73, "50 eV": 8.69, "70 eV": 8.47, "100 eV": 7.71, "200 eV": 5.59, "500 eV": 3.08, "1000 eV": 1.82}, "its_peak": {"eV": 52, "Å²": 8.7}, "BEB_rate_coefficient_for_Maxwellian_electrons_m³_per_s": {"kT = 2 eV": 8.7e-16, "kT = 3 eV": 5.2e-15, "kT = 5 eV": 2.4e-14, "kT = 10 eV": 9e-14}, "agreement": "Its first level, at 9.04 eV, is 1% below ωB97M-V's vertical ionisation energy without its spin–orbit shift. Its peak is 5% above that on Hartree–Fock's levels, and its rate at kT = 3 eV is 9% above theirs."}, "in_ωB97M-V": {"dipole_moment_D": 4.43, "mean_polarisability_Å³": 9.23}, "atoms_in_ωB97X-D3(BJ)_Å": "La 0.000 0.000 0.000; H -0.229 -0.549 -2.043; H 2.011 0.450 0.529; H -0.939 -1.359 1.342", "run_times": ["ωB97X-D3(BJ) relaxations of a neutral species, with its vibrations, and its single points in four functionals and with spin–orbit coupling, and its ions at that structure, its Hartree–Fock orbitals and its dipole in small fields, in PySCF (4 atoms): 108 s on 4 vCPUs (AMD EPYC).", "ωB97X-D3(BJ) single points of a neutral and its cation, with the neutral's Hartree–Fock orbitals and G0W0 levels, in PySCF (4 atoms): 11 s on 4 vCPUs (AMD EPYC)."]}